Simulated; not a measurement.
{"formula": "Rb2Bi2USe6", "space_group": "C2/m", "property": "magnetic ground state among collinear orders", "method": {"name": "r²SCAN+rVV10", "program": "dft", "known_error": "On compounds of Ce, Yb and the actinides in our tests, it told rightly whether a magnet has a net moment or is an antiferromagnet in 29 of 41, and gave moments to 30 of 43 that have no magnetic order. Its competing phases and elements may have used any of our builds. Put on one zero, their energies agreed within 0.13 meV per atom in nine of ten, but about one magnetic run in fifty ended in another state."}, "notes": ["The moments are spins alone, and a site's is that within a sphere whose radius is about 0.4 of its atom's shortest bond.", "A label such as Se1 counts that element's sites, in the structure's order.", "The values with spin–orbit coupling rest on a further run, with no atom moved and the spins started along c. All the others leave it out. A small change in an actinide's spin doesn't show that the coupling matters little.", "A partly filled 5f shell has several states in r²SCAN, and a calculation can end in one that is up to 0.1 eV per atom above the lowest, with another gap and another ranking of the magnetic orders.", "The moments on uranium are the spins alone, without the orbital moment, which opposes the spin and is usually as large or larger. The real moments on uranium, and their order, may be quite different, or they may vanish.", "r²SCAN puts the filled 5f levels of uranium too high and the empty ones too low, so the real gap may be much wider than r²SCAN's.", "The ground state's band edges weren't searched for again with spin–orbit coupling, so its gap with that may be too wide. The ground state's two gaps alone don't show whether spin–orbit coupling has inverted the bands.", "With spin–orbit coupling a gap in r²SCAN+rVV10 is usually too narrow, unless the bands are inverted, so it needn't be nearer the real one than the gap without."], "caution": "Some of these results are doubtful; see the notes after them.", "structure": {"cell": {"a": 7.323, "b": 12.612, "c": 8.44, "beta": 107.31}, "sites": [["Rb", "4g", 0, 0.1699, 0], ["Bi", "4h", 0, 0.3308, 0.5], ["U", "2c", 0, 0, 0.5], ["Se", "4i", 0.2547, 0, 0.3032], ["Se", "8j", 0.2331, 0.1616, 0.7004]], "relaxed_in": "r²SCAN+rVV10", "starting_structure": "a calculated one from the Alexandria database"}, "values": {"magnetic_order": "antiferromagnetic", "kind_of_order_is_decided_in_this_method": true, "net_moment_μB_per_formula_unit": 0.0, "site_moments_μB": {"U": [2.0, -2.0], "Se1": [0.04, -0.04]}, "with_spin_orbit": {"sizes_of_spin_moments_μB": {"U": 1.85}}, "without_it_on_the_same_k_points": {"sizes_of_spin_moments_μB": {"U": 2.0}}, "list_of_orders": [{"order": "the ground state's order (spins opposed in all of the U–U pairs at 7.29 Å, none at 7.32 Å and none at 8.44 Å)", "energy_meV_per_magnetic_atom": -0.7}, {"order": "spins opposed in half of the U–U pairs at 7.29 Å, all at 7.32 Å and all at 8.44 Å", "energy_meV_per_magnetic_atom": -0.7}, {"order": "spins opposed in half of the U–U pairs at 7.29 Å, all at 7.32 Å and none at 8.44 Å", "energy_meV_per_magnetic_atom": -0.7}, {"order": "spins opposed in all of the U–U pairs at 7.29 Å, none at 7.32 Å and all at 8.44 Å", "energy_meV_per_magnetic_atom": -0.7}, {"order": "parallel spins", "energy_meV_per_magnetic_atom": 0}]}, "ground_state": {"method": "r²SCAN+rVV10", "program": "dft", "energy_above_hull_meV_per_atom": 0}, "notes_on_the_results": {"notes": ["By their coarse meshes of k-points, the list's energies can be several meV off.", "Spins are opposed in all of the U–U pairs at 7.29 Å and in none at 7.32 Å. The spins form alternating (010) layers, 6.3 Å apart. With its spins parallel, the net moment is 2.00 μB per formula unit, which counts the spin outside the spheres too. The spins lie 7.3 Å or more apart and hardly couple, so they would be paramagnetic at all but the lowest temperatures.", "This is the lowest state found from seven collinear starts. The list's distances and energies, per U, are from rougher runs with fewer k-points, on the structure relaxed from parallel spins. With the full k-points, and relaxed only where that promised a gain, this state lies 0.7 meV per U below parallel spins. Relaxing this order promised next to no gain, so its structure is the one to which the parallel start relaxed. The list leaves out further states, from 0.0 up."]}}